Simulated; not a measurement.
{"formula": "KMnF4·H2O", "space_group": "C2/c", "property": "relaxed structure and formation energy", "method": {"name": "r²SCAN+U (U = 1.7 eV on Mn)", "program": "dft", "known_error": "On oxides and halides with a U in our tests, it missed measured formation enthalpies by 0.03 eV per atom and volumes by 1% on average. Its competing phases and elements may have used any of our builds. Put on one zero, their energies agreed within 0.13 meV per atom in nine of ten, but about one magnetic run in fifty ended in another state."}, "notes": ["The hull is built from a list of measured and predicted phases of these elements, in the same method. Most of those were relaxed by a learned potential and then loosely by DFT, which in a few left the potential's cell as it was.", "The energies of the metals with a U, and of O₂, F₂ and Cl₂, each have a shift that is fitted to measured formation enthalpies.", "In our tests on fluorides of Cr and Co, the method favoured the metal's higher valence by about 0.2 eV per metal atom, which bears on the energy above the hull.", "The formation energy leaves out zero-point energy, which matters with so much hydrogen.", "A label such as Mn1 counts that element's sites, in the structure's order.", "The formation energy is relative to bcc K, Mn's fitted energy, O₂'s fitted energy, H₂ molecules and F₂'s fitted energy.", "Our list of phases has no other structure of this formula, so none was compared.", "In our tests on five chlorides and bromides, the gap in r²SCAN with a U was up to 1.5 eV too narrow. We have tested no fluoride, whose gap may be several eV too narrow.", "r²SCAN+U can choose the wrong magnetic order, or give one to a crystal that really has none."], "caution": "Some of these results are doubtful; see the notes after them.", "values": {"formation_energy_eV_per_atom": -2.342, "energy_above_hull_meV_per_atom": 3, "band_gap_eV": 2.0, "gap_is_direct": false, "least_direct_gap_eV": 2.08, "density_g_per_cm3": 2.93, "volume_Å3_per_atom": 11.82, "magnetic_order": "ferrimagnetic", "kind_of_order_is_decided_in_this_method": true, "net_moment_μB_per_formula_unit": 0.0, "dimensions_of_bonding": 3, "is_polar": false, "nearest_neighbours_Å": {"O–H": 0.98, "H–F": 1.69, "Mn–F": 1.8, "K–F": 2.67}, "neighbours": {"K": "11 F at 2.67 to 3.23 Å", "Mn1": "4 F (2 at 1.80 and 2 at 1.99 Å) and 2 O at 2.12 Å [MnF₄O₂ octahedron, uneven bonds]", "Mn2": "6 F (4 at 1.86 and 2 at 2.13 Å) [MnF₆ octahedron, uneven bonds, angles 87 to 95°]", "O": "2 H at 0.98 Å (106° apart) and 1 Mn at 2.12 Å", "H1": "1 O at 0.98 Å, facing 1 F at 1.69 Å (O–H···F 170°)", "H2": "1 O at 0.98 Å, facing 1 F at 1.80 Å (O–H···F 157°)", "F1 and F2": "1 H at 1.69 to 1.80 Å (bonded to another atom), 1 Mn at 1.86 Å and 3 K at 2.79 to 3.22 Å", "F3": "2 Mn at 1.99 and 2.13 Å (133° apart) and 3 K (1 at 2.98, 1 at 2.99 and 1 at 3.23 Å)", "F4": "1 Mn at 1.80 Å and 2 K at 2.67 Å"}, "shortest_distances_of_other_pairs_Å": {"K–Mn": 3.58, "Mn–Mn": 3.78, "K–K": 3.99}, "lowest_mixture_of_other_formulas": [{"formula": "KMnF4", "space_group": "P2_1/c", "share_of_atoms": 0.667, "formation_energy_eV_per_atom": -2.971, "structure_is_from": "the Materials Project"}, {"formula": "H2O", "space_group": "Cmc2_1", "share_of_atoms": 0.333, "formation_energy_eV_per_atom": -1.094, "structure_is_from": "the Materials Project"}], "energy_above_that_mixture_meV_per_atom": 3}, "measured": ["Measured at an unlisted temperature: a = 13.755 Å, b = 6.141 Å, c = 10.334 Å and β = 104.23° (Palacio et al., Journal of Physics Condensed Matter, 1991; COD 1006040). The relaxed volume is 0.6% larger. In the measured cell, the relaxed fractional coordinates put every atom within 0.15 Å of its measured place.", "Measured: volume 11.75 Å³/atom (diffraction)."], "structure": {"cell": {"a": 13.706, "b": 6.181, "c": 10.332, "beta": 103.42}, "sites": [["K", "8f", 0.0784, 0.2392, 0.4432], ["Mn", "4c", 0.25, 0.25, 0], ["Mn", "4e", 0, 0.7468, 0.25], ["O", "8f", 0.2389, 0.3165, 0.1976], ["H", "8f", 0.1804, 0.4052, 0.2003], ["H", "8f", 0.2035, 0.1059, 0.7496], ["F", "8f", 0.069, 0.4689, 0.6826], ["F", "8f", 0.073, 0.0394, 0.6886], ["F", "8f", 0.1013, 0.2416, 0.9404], ["F", "8f", 0.2476, 0.4642, 0.4643]], "relaxed_in": "r²SCAN+U (U = 1.7 eV on Mn)", "before_relaxation": {"source": "a measured one from the Crystallography Open Database", "space_group": "C2/c", "cell": {"a": 13.755, "b": 6.141, "c": 10.334, "beta": 104.23}, "sites": [["K", "8f", 0.0797, 0.2218, 0.4396], ["Mn", "4c", 0.25, 0.25, 0], ["Mn", "4e", 0, 0.7456, 0.25], ["O", "8f", 0.2385, 0.3331, 0.1984], ["H", "8f", 0.1905, 0.4029, 0.208], ["H", "8f", 0.1959, 0.0955, 0.7505], ["F", "8f", 0.0665, 0.4575, 0.6821], ["F", "8f", 0.0734, 0.037, 0.6871], ["F", "8f", 0.1023, 0.2549, 0.937], ["F", "8f", 0.2484, 0.4534, 0.4608]]}}, "notes_on_the_results": {"notes": ["DFT reaches this structure both by itself and after a learned potential has taken the relaxation's first steps. No distortion of lower symmetry was looked for, except any that an order of spins or orbitals brings, so the crystal may be unstable against one.", "Through its 2 O and 4 F, Mn1 shares corners with 2 Mn (Mn–F–Mn 133°). Through its 6 F, Mn2 shares corners with 2 Mn (Mn–F–Mn 133°). That count leaves out K.", "The relaxed crystal is itself among the listed phases, one from the Materials Project, and the Materials Project or the COD lists a sample in its space group.", "Occupations of the d shells' natural orbitals, out of 1 for each spin, with U = 1.7 eV on Mn: Mn1, majority 1.00, 0.99 × 3, 0.36 and minority 0.22, 0.14, 0.08 × 2, 0.04; Mn2, majority 1.00 × 2, 0.99, 0.98, 0.36 and minority 0.22, 0.13, 0.09, 0.06 × 2.", "The electrons with a U may settle in several states, and this is the lowest that a search found in this cell.", "The band gap runs from the top of the valence bands at the zone-boundary point k = (0.5, 0.5, −0.5) in the spin of the positive moments to the bottom of the conduction bands at the zone-boundary point k = (0.5, 0.5, −0.5) in the other. The least direct gap within one spin lies at the zone-boundary point k = (1, 0, 0). Here k is in the reciprocal axes of the conventional cell."]}, "run_times": {"relaxation_and_ground_state": ["The learned potential PET-OMat, first guess at the structure, which DFT may not use (36 atoms): 20 s on 4 vCPUs (AMD EPYC).", "r²SCAN+U single point, 21 runs (spin-polarised): from 11 s (36 atoms, 36 k-points, light settings) to 91 s (72 atoms, 54 k-points) on 16 vCPUs (AMD EPYC), summing to 8.7 min.", "r²SCAN+U single point, 2 runs (36 atoms, 15 k-points, spin-polarised, light settings): 19 to 21 s each on 4 vCPUs (AMD EPYC).", "r²SCAN+U search for the lowest filling of the orbitals, 3 runs (36 atoms, 9 k-points, spin-polarised, light settings): 24 to 49 s each on 4 vCPUs (AMD EPYC), summing to 2.0 min.", "r²SCAN+U relaxation, 4 runs (spin-polarised): from 24 s (36 atoms, 16 k-points, 7 steps) to 3.0 min (72 atoms, 54 k-points, 8 steps) on 16 vCPUs (AMD EPYC), summing to 5.5 min.", "r²SCAN+U single point with band energies, 2 runs (36 atoms, 108 k-points, spin-polarised): 40 s (bands at 51 k-points) and 51 s (bands at 57 k-points) on 16 vCPUs (AMD EPYC).", "Together these used 4.4 vCPU-hours."]}}